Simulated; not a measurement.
{"formula": "ZnS", "space_group": "P6_3mc", "property": "point defect", "of": {"defect": "F on S's site", "site": ["S", "2b", "1/3", "2/3", 0.4375]}, "method": {"name": "DD-RSH-CAM supercell at one k-point, with the atoms relaxed from where r²SCAN left them after a search in PBEsol, and corrected for its size, with r²SCAN's changes of energy in a larger supercell of 112 atoms", "program": "VASP 6.6.1, with our DFT code for the band gap and the permittivities, and pydefect 0.10.1 for the correction", "known_error": "Seventeen donors' levels were 0.19 eV from measured ones on average, but the six deeper than 0.1 eV were 0.4 off and the worst 1.7; those tests had no larger supercell and no relaxation in the hybrid."}, "notes": ["Only the nearest neighbours are listed, so longer bonds may be left out. An element's sites are numbered in the order in which the structure lists them.", "The remaining notes are on the crystal's structure and ground state.", "The gap in r²SCAN is typically 20 to 30% too narrow, by our tests."], "caution": "Some of these results are doubtful; see the notes after them.", "values": {"host_band_gap_eV": 4.12, "stable_charges": [1, -1], "transition_levels": [{"charges": "+1/-1", "above_valence_band_eV": 3.16, "below_conduction_band_eV": 0.97}]}, "structure": {"cell": {"a": 3.809, "c": 12.466}, "sites": [["Zn", "2a", 0, 0, 0], ["Zn", "2b", "1/3", "2/3", 0.2499], ["S", "2a", 0, 0, 0.1871], ["S", "2b", "1/3", "2/3", 0.4375]], "relaxed_in": "r²SCAN", "starting_structure": "a measured one from the Crystallography Open Database"}, "ground_state": {"method": "r²SCAN", "program": "our DFT code", "energy_above_hull_meV_per_atom": 0, "magnetic_order": "none"}, "notes_on_the_results": {"notes": ["Charges from +1 to −1 were calculated, in a supercell of 56 atoms whose images lie 10.1 Å apart. There, at one mean-value k-point, away from Γ, VASP relaxed 22 defect structures with PBEsol, and then, with r²SCAN, the best at each charge that the defect held. A relaxation stops, often at its first step in the second functional, once it is predicted to gain under 4 meV more in the first or 8 meV in the second, and that gain is counted. One that runs out of steps may have up to 50 meV left. The size correction (after Kumagai and Oba) uses a static permittivity of 8.4 to 8.6 by axis. Each of two sites of S had its own search through the charges. The numbers here are for the site S2, on which the defect costs least in r²SCAN, to within 0.05 eV, at a charge of −1.", "VASP then relaxed the perfect cell and four of the defect's structures in DD-RSH-CAM, on the same lattice. The perfect cell's atoms moved by up to 0.01 Å, which gained 0.00 eV, and the defect's structures were given the same moves beforehand. The valence-band top is the perfect cell's highest level, moved by r²SCAN's step from its k-point to the true top, and the gap of 4.1 eV is DD-RSH-CAM's by our DFT code. DD-RSH-CAM's share of exact exchange falls from 100% at short range to 18% at long range, which is the inverse of the crystal's electronic permittivity, and is half way between at 0.4 Å.", "With r²SCAN, VASP also relaxed the states that are stable or nearly so in a larger supercell, of 112 atoms whose images lie 13.2 Å apart, and corrected them likewise. That changed their energies by −0.01 eV at +1, +0.04 eV at 0 and +0.03 eV at −1. DD-RSH-CAM wasn't run in that cell, and its energies at those charges are given the same changes.", "As the Fermi level rises through the gap, the defect's charge goes from +1 to −1. (+1/−1) lies 3.16 eV above the valence-band top and 0.97 eV below the conduction-band bottom. It takes more than one electron at once (negative U), and there the charge 0 lies 0.24 eV higher.", "Counting from the valence-band top, the study from r²SCAN's energies, in HSE06's gap of 3.4 eV, has (+1/−1) at 2.56 eV. That puts (+1/−1) 0.84 eV below HSE06's conduction-band bottom.", "At a charge of +1, it has 3 Zn at 2.14 to 2.19 Å, where S had 4 Zn at 2.33 Å (of which 1 Zn is now 3.19 Å away), and lies 0.4 Å off the site. At a charge of −1, it has 3 Zn at 1.97 to 2.42 Å, where S had 4 Zn at 2.33 Å (of which 1 Zn is now 3.01 Å away), and lies 1.1 Å off the site, and one Zn atom has moved 0.8 Å towards the defect's site.", "The defect's own relaxation in DD-RSH-CAM gained 0.03 eV at +1, 0.04 eV at 0 and 0.05 eV at −1.", "The following capture's numbers are only for information, and aren't settled, since one of its two states isn't counted as stable. At a charge of −1 the defect can capture a hole from the valence-band top, which frees 2.91 eV. The atoms then move, by 7.0 amu^½ Å in mass-weighted distance, and give 0.95 eV to phonons, so the emission peaks at 1.96 eV. Of that relaxation, 0.12 eV is the correction for the cell's size, mostly for the ions' polarisation beyond it. The motion and its forces are only those within the cell. By the forces that set off that motion, the phonons' mean energy is 27 meV, and so the Huang–Rhys factor is 35. That makes the band 0.38 eV wide at half its height in the cold, and 0.54 eV at 300 K. The two states' parabolas cross 1.0 eV up, which is the classical barrier to capture without light. Any error in DD-RSH-CAM's gap passes into these energies. This capture is at the level (0/−1), 2.91 eV above the valence-band top and 1.21 eV below the conduction-band bottom. That isn't among the levels above, since the state at a charge of 0 misses being stable by 0.24 eV where it comes nearest. In that state, with one unpaired electron and 39% of the atoms' spin on one Zn, it has 3 Zn at 2.07 to 2.15 Å, where S had 4 Zn at 2.33 Å (of which 1 Zn is now 2.86 Å away), and lies 0.7 Å off the site.", "The levels on the other site are only for information, and are from r²SCAN's energies in the first supercell, counted from HSE06's valence-band top. On S1 it costs 0.04 eV more in mid-gap, and has (+1/−1) at 2.50 eV.", "Another form of this crystal is 1 meV per atom lower, so this one may be unstable to a distortion that this supercell can't hold."]}, "run_times": {"this_property": ["Our DFT code, r²SCAN DFPT permittivity and Born charges with their ground state (8 atoms, 147 k-points, further k-points of its own for the field's response): 12 s on 16 vCPUs (AMD EPYC).", "Our DFT code, RPA@r²SCAN dielectric matrix at one q-point with its ground state (8 atoms, 4 k-points, 653 empty bands, 150 eV screening cutoff): 5 s on 16 vCPUs (AMD EPYC).", "Our DFT code, DD-RSH-CAM single point (8 atoms, 72 k-points): 16 s on 16 vCPUs (AMD EPYC).", "Our DFT code, r²SCAN single point (8 atoms, 72 k-points): 7 s on 4 vCPUs (AMD EPYC).", "Our DFT code, HSE06 single point (8 atoms, 72 k-points): 16 s on 16 vCPUs (AMD EPYC).", "Our DFT code, r²SCAN single point with band energies (8 atoms, 192 k-points, bands at 4 k-points): 6 s on 4 vCPUs (AMD EPYC).", "Our DFT code, r²SCAN DFPT Γ-point phonons, permittivity and Born charges with their ground state (8 atoms, 147 k-points, further k-points of its own for the field's response): 23 s on 16 vCPUs (AMD EPYC).", "pydefect, finite-size charge corrections, 39 runs: 2 to 3 s each on 4 vCPUs, summing to 95 s.", "Its runs, timed or not, include those on the perfect crystal, and the semilocal search for the defect's structures."]}}